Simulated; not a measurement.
{"formula": "Li2MoO4", "space_group": "R-3", "property": "sound speeds, the Debye temperature, and rough estimates of the thermal conductivity", "method": {"name": "Christoffel's equation for sound, starting from the crystal as relaxed in BEEF-vdW", "program": "VASP 6.6.1", "run_in": "BEEF-vdW", "by_quantity": ["Debye temperature, longitudinal speed of sound, transverse speed of sound: BEEF-vdW, from the elastic constants"], "in_general": "The elastic constants, from strained cells in the ground state's own method, give the speeds and the Debye temperature. Cahill's model gives the conductivity of a glass, and Slack's formula a rough one for the crystal, with no scattering calculated and the anharmonicity guessed from Poisson's ratio. In our test on 51 measured crystals, with r²SCAN's elastic constants, Slack's was typically off by a factor of 2.6, either way. The ground state's own program gives the stresses. Our own scripts fit the elastic constants to them, and apply the published formulas."}, "caution": "Some of these results are doubtful; see the notes after them.", "structure": {"cell": {"a": 14.559, "c": 9.721}, "sites": [["Li", "18f", 0.0171, 0.2105, 0.4148], ["Li", "18f", 0.0185, 0.2113, 0.0843], ["Mo", "18f", 0.0153, 0.2112, 0.7499], ["O", "18f", 0.0014, 0.3257, 0.7489], ["O", "18f", 0.0831, 0.2095, 0.5981], ["O", "18f", 0.0836, 0.2104, 0.9019], ["O", "18f", 0.0974, 0.2114, 0.2494]], "relaxed_in": "BEEF-vdW", "starting_structure": "a measured one from the Crystallography Open Database"}, "values": {"longitudinal_sound_speed_of_a_polycrystal_in_km/s": 4.91, "shear_sound_speed_of_a_polycrystal_in_km/s": 2.58, "Debye_mean_of_the_sound_speeds_in_km/s": 2.87, "highest_sound_speed_in_any_direction_in_km/s": 5.56, "lowest_sound_speed_in_any_direction_in_km/s": 2.36, "acoustic_impedance_of_a_polycrystal_in_MRayl": 14.3, "Debye_temperature_from_the_elastic_constants_in_K": 353, "least_lattice_thermal_conductivity_at_300_K_by_Cahill's_model_in_W/(m_K)": 0.87, "lattice_thermal_conductivity_at_300_K_by_Slack's_formula_in_W/(m_K)": 0.7}, "notes_on_the_results": {"notes": ["Sound, from the elastic constants by VASP's BEEF-vdW: in a polycrystal 4.91 km/s lengthwise and 2.58 in shear, from a bulk modulus of 44.3 GPa, a shear modulus of 19.4 GPa and a density of 2.91 g/cm³. Its acoustic impedance is 14.3 MRayl.", "The three waves' speeds in km/s are 4.86, 2.51 and 2.36 along a; 5.56, 2.51 and 2.51 along c. Over all directions they range from 2.36 to 5.56.", "Debye temperature: 353 K, from a mean speed of 2.87 km/s, which is over the single crystal's directions and weights the slowest waves most.", "Cahill's model gives 0.87 W/(m K) at 300 K for the conductivity that its lattice would have as a glass, which is roughly the least that it could have.", "Slack's formula gives 0.67 W/(m K) at 300 K, for 42 atoms in the primitive cell and a Grüneisen parameter of 1.83, which is only guessed from Poisson's ratio, 0.31. No scattering of phonons was calculated. That is under the value for a glass, so one of the two estimates has failed here."]}, "run_times": {"this_calculation": ["The learned potential PET-OMat, finite-difference Hessian to precondition DFT's relaxation, 5 runs (42 atoms): 13 to 21 s each on 4 vCPUs (AMD EPYC), summing to 96 s.", "VASP, BEEF-vdW relaxation in a fixed cell for the elastic constants, 5 runs (42 atoms, 28 k-points): from 8.8 min (2 steps) to 29 min (5 steps) on 32 vCPUs, summing to 96 min.", "Together these used 51 vCPU-hours."]}}